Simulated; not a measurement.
{"formula": "BiGa2IrO8", "space_group": "Cmmm", "property": "Mössbauer parameters", "of": {"nucleus": "193Ir"}, "method": {"name": "r²SCAN", "program": "dft", "known_error": "These runs use the DFT code's usual PAW data, as the ground state did."}, "notes": ["The hyperfine field rests on the calculated magnetic order, leaves out its orbital and dipolar parts, which can be as large, and isn't given as a value. It has hardly been tested at this nucleus, and may be several times off.", "Spin–orbit coupling is left out, which can move the gradients at and beside Bi and Ir. In our tests it moved some heavy elements' by next to nothing, and Bi's in Bi₂Se₃ by over half.", "The gradients are those of the magnetic state, whose order, uneven filling of the orbitals or slight distortion can give a site a gradient or an asymmetry that the structure's symmetry forbids.", "The gradient at Ir depends on how its open d shell is filled, which spin–orbit coupling, left out here, can change. In our tests on four salts of Fe with nearly degenerate d orbitals, the splittings were mostly 1.6 to 3 times too large.", "The remaining notes are on the crystal's structure and ground state.", "The magnetic orders were compared without spin–orbit coupling, which is strong on Ir, and can change which is lowest.", "r²SCAN can choose the wrong magnetic order, or give one to a crystal that really has none."], "caution": "The crystal's structure or ground state is in some doubt; see the notes after the results.", "values": {"sites": {"Ir": {"isomer_shift_mm_per_s": 0.04, "quadrupole_splitting_mm_per_s": 2.82, "Vzz_1e21_V_per_m2": 18.1, "asymmetry": 0.27, "Vzz_axis": "along a (towards a neighbouring O)", "contact_hyperfine_field_T": null}}}, "structure": {"cell": {"a": 6.463, "b": 6.55, "c": 6.286}, "sites": [["Bi", "2a", 0, 0, 0], ["Ga", "4l", 0, 0.5, 0.2556], ["Ir", "2d", 0, 0, 0.5], ["O", "4g", 0.3195, 0, 0], ["O", "4h", 0.2997, 0, 0.5], ["O", "8n", 0, 0.1985, 0.2683]], "relaxed_in": "r²SCAN", "starting_structure": "a calculated one from the Alexandria database"}, "ground_state": {"method": "r²SCAN", "program": "dft", "energy_above_hull_meV_per_atom": 35, "magnetic_order": "antiferromagnetic"}, "notes_on_the_results": {"notes": ["The parameters are for atoms at rest. Velocities are for the γ ray of 73 keV. The splitting has the sign of eQVzz, for the ground level's tabulated quadrupole moment Q of +751 mb (Stone, IAEA, INDC(NDS)-0833, 2021).", "At Ir the calculation gives a contact hyperfine field of size 63.8 T.", "By Löwdin's projections in the DFT code, Ir's d orbitals hold 6.70 electrons, and dxy + dx²−y² − (dxz + dyz)/2 − dz² is +0.36, with z along the axis of Vzz. These counts move charge from anions to cations, so they compare only between sites with like neighbours, and to about 0.03 electron. A positive imbalance makes Vzz more positive, but uneven p orbitals, which aren't counted, often outweigh it.", "The isomer shift is against Ir metal, from the density at the nucleus by a straight line that is fitted to the measured shifts of 7 sites. So few sites make the known error itself unsure, and five of them are complex ions, which we calculated in salts of our own choice.", "The remaining notes are on the crystal's structure and ground state.", "Without a U, the gap in r²SCAN of a compound with moments on an open d shell can be several times too narrow.", "We don't give the band gap with spin–orbit coupling, which is in doubt."]}, "run_times": {"this_property": ["r²SCAN single point with electric field gradients (24 atoms, 128 k-points, spin-polarised): 64 s on 4 vCPUs (Intel Xeon).", "r²SCAN single point (24 atoms, 128 k-points, spin-polarised): 20 s on 16 vCPUs (AMD EPYC).", "Together these used 9.6 vCPU-minutes."]}}